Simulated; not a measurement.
{"formula": "BaPb3Cl8", "space_group": "I4/mmm", "property": "effective masses", "method": {"name": "r²SCAN+rVV10 without spin–orbit coupling or phonons, as the bare bands' conductivity masses, averaged over each edge's carriers at 300 K", "program": "The DFT code and BoltzTraP2 26.3.1", "known_error": "Without spin–orbit coupling, masses in compounds of Tl, Pb, Bi, Po or At can be far off, and in our tests on two lead chalcogenides were about four times the measured ones or more."}, "notes": ["A carrier's mass is the harmonic mean over directions.", "The distance to the next band is the least at one k-point, among the states within 0.1 eV of the edge.", "Spin–orbit coupling on its heavy atoms can change the masses markedly.", "Coordinates of k are in the reciprocal axes of the conventional cell.", "The remaining notes are on the crystal's structure and ground state.", "Without spin–orbit coupling, the gap in r²SCAN+rVV10 of a halide of Tl or Pb is typically about 10% too narrow.", "With spin–orbit coupling a gap in r²SCAN+rVV10 is usually too narrow, so it needn't be nearer the real one than the gap without."], "values": {"electron_mass_mₑ": 0.46, "electron_masses_by_direction_mₑ": {"in the ab plane": 0.36, "along c": 1.0}, "electron_density_of_states_mass_mₑ": 0.5, "effective_density_of_conduction_states_at_300_K_per_cm3": 8.9e+18, "conduction_bottom_at": "zone-boundary point k = (0, 0, 1)", "distance_to_the_next_conduction_band_eV": 0.6, "hole_mass_mₑ": 1.5, "hole_masses_by_direction_mₑ": {"in the ab plane": 1.4, "along c": 1.6}, "hole_density_of_states_mass_mₑ": 2.3, "effective_density_of_valence_states_at_300_K_per_cm3": 9e+19, "valence_top_at": "zone-boundary point k = (0.5, 0.5, 0)", "distance_to_the_next_valence_band_eV": 0.01}, "structure": {"cell": {"a": 7.043, "c": 14.073}, "sites": [["Ba", "2a", 0, 0, 0], ["Pb", "2b", 0, 0, 0.5], ["Pb", "4d", 0, 0.5, 0.25], ["Cl", "16m", 0.2443, 0.2443, 0.3723]], "relaxed_in": "r²SCAN+rVV10", "starting_structure": "a calculated one, made by putting other elements into a structure from the Materials Project or the Crystallography Open Database and relaxing it with the learned potential PET-OMat"}, "ground_state": {"method": "r²SCAN+rVV10", "program": "dft", "energy_above_hull_meV_per_atom": 35, "magnetic_order": "none"}, "run_times": {"this_property": ["r²SCAN+rVV10 single point with band energies (12 atoms, 32 k-points, bands at 20 k-points): 12 s on 4 vCPUs (Intel Xeon).", "r²SCAN+rVV10 single point with band energies, 5 runs (12 atoms, 32 k-points): from 7 s (bands at 53 k-points) to 17 s (bands at 320 k-points) on 16 vCPUs (Intel Xeon), summing to 71 s.", "BoltzTraP2, band interpolation and Boltzmann transport (12 atoms, 7 bands, 333 irreducible k-points): 11 s on 4 vCPUs (AMD EPYC).", "Together these used 20 vCPU-minutes."]}}